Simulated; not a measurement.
{"title": "A matched pair for the selective deposition of TiN: TiI₄, with BuSH as the inhibitor, on TiN(100) and on SiO₂", "precursor": "TiI₄ [titanium tetraiodide]", "inhibitor": "BuSH [butanethiol]", "series": ["Selective deposition: TiI₄ [titanium tetraiodide], after BuSH [butanethiol], on two surfaces. The first is each member in turn, and the second is amorphous SiO₂ with 4.1 OH per nm²", "Selective deposition: each precursor, after BuSH [butanethiol], on two surfaces. The first is bare TiN(100), and the second is amorphous SiO₂ with 4.1 OH per nm²"], "method": "Plane-wave PAW DFT, on periodic slabs. Learned potentials quenched any glass and proposed the poses and paths, and r²SCAN+rVV10 refined the lowest, so it gives the structures, bond lengths and charges. The other functionals' energies are single points on those structures, with hybrids only where the slab has a gap. A lower pose or path may exist, and only a few sorts of first reaction were searched. On a layer those were up to three sorts at what is left of the surface, and one attack on the inhibitor.", "known_errors": "Such calculations failed our test of whether they predict a measured selectivity. A kinetic rule, which we fixed beforehand, turned their energies into a call of growth on one surface, on the other, or with no selectivity. It was right for 22 of 50 published cases (44%), where always saying “no selectivity” is right for 25. Of the 25 selective cases it got 6 and had 3 backwards, and it called 9 of the other 25 selective. Where all the functionals agreed it was right for 19 of 38. On 24 further cases it got 11, as does that same guess. This tests the slabs, the energies and that rule together, and says nothing of any one energy's accuracy. The simpler comparisons of rates that are given here weren't tested themselves, and neither they nor the methods' agreement should be read as a forecast of whether or where a film grows. Each surface is one small, ideal patch, which is taken to stay as it is. A rate is that of the most reactive site that was found, however scarce, so a face with few such sites can seem as reactive as one with many. Steps, grain boundaries, dirt, later reactions, the precursor's decomposition in the gas and the growth of nuclei are left out, so a ratio of first steps' rates isn't a film's selectivity. This method's transition states missed our check against measurements: r²SCAN+rVV10 put 18 of 19, mostly of small molecules on silicon and metals, lower against the gas than experiments do, and was off by 0.38 eV on average (76% of their mean size, or 3.7 decades in a rate at 250 °C), and rev-vdW-DF2 by 0.30 eV (59%). A second check judged r²SCAN+rVV10's mean errors by pass marks that we fixed beforehand. Its measurements are mostly of small molecules, and its desorptions mostly of weakly bound ones, near 200 K. The 55 free-energy barriers to desorption from metals were 22% off, mostly too high, which passes, but is no better than guessing one value for all (rev-vdW-DF2 was 30% off, mostly too low, and misses). Without Au and Ag r²SCAN+rVV10's error is 32%, which would miss. The 31 on bare oxides and graphite were 18% off, which passes (rev-vdW-DF2 was 29% off, and misses). The 20 prefactors of desorption were 1.5 decades off, mostly too high, which only just passes, but is no better than guessing one value for all. The 16 free-energy barriers to a first reaction on metals were 26% off, mostly too low, which misses (rev-vdW-DF2 was 26% off, mostly too low, and misses). The 14 free-energy barriers to a layer's decomposition on metals were 51% off, mostly too high, which misses, and is no better than guessing one value for all (rev-vdW-DF2 was 50% off, and misses). The worst was four times too high, in a perfect layer that left its fragments no free site, and 3 more layers gave no value. The 10 chances that a precursor reacts at a collision were 4.2 decades off, too high in 8, which misses, and is no better than guessing one value for all (rev-vdW-DF2 was 4.0 decades off, too high in 8, and misses). About half of those references are our estimates from the dose that saturates a face, whereas the calculation is for its best site. The 12 chances that H₂ or CH₄ reacts at a collision with a metal were 1.6 decades off, too high in 12, which passes (rev-vdW-DF2 was 1.0 decades off, too high in 10, and passes). The 43 full layers' densities were 27% off, which misses. On metals the outcome was right for 42 of 43 molecules that react on heating, and 18 of 27 that leave whole, which misses. Another 5 of its slowest cases hadn't ended. No rate was checked for a precursor of Mo, Ru or Hf, on a native oxide, or for any precursor on a layer. The SiO₂ slab isn't in its lowest form. The values here count from the slab as it was prepared, unless they say otherwise.", "definitions": "Energies are electronic ones, in eV, with no zero-point term. A binding energy, a top and a reaction energy count from the surface and the molecule apart, and are negative where they lie lower. A reaction's top is its highest saddle, or what stands in for one, and its products may lie higher still. Its barrier is that top above the whole molecule's bound state, as it's given. No barrier was searched between that state and the gas or a path's start, so the desorption barrier is taken as the binding's size. A reaction's values are those of the site where its path was followed, and its product may lie lower at another. A table of the fastest reaction's rates takes each method's own fastest at each temperature. But on a layer each reaction's way in from the gas was followed too, and gives the top where it's the harder step. A layer's loss counts from the intact layer, with any co-reactant apart. It's that of one of the better-held molecules, so a weaker one may go sooner, and the last ones later. A method that has no value for it is given r²SCAN+rVV10's in the fates. Those and the uptakes are a freshly dosed layer's, before any co-reactant. A star marks what is bound to the surface, and ·H a molecule or ligand that has taken up a hydrogen.", "rates": {"about": "Rates are by transition-state theory, from each named method's energies on r²SCAN+rVV10's structures, with a value for each temperature. The spread is the range of the methods' logarithms. rev-vdW-DF2 and optB88-vdW are close kin, so their agreement shows little. Gases are ideal, with their translation, rigid rotation, symmetry number and spin. Calculated vibrations are r²SCAN+rVV10's harmonic ones, of the whole molecule and of the surface's light atoms that it engages. A small imaginary one counts as real, and any under 50 cm⁻¹ is raised to that. Vibrations from the clean face are r²SCAN+rVV10's harmonic ones for the same sort of state without the inhibitor, so they leave out any entropy that crowding takes. Estimated vibrations come from a rule of ours, which turns a gas's rigid motions into soft vibrations and is fitted to calculated ones, so their prefactors are only typical ones. On 919 calculated states, most of them outside that fit, it misses the free energy's thermal part by 12% on average (about 13-fold in a rate at 280 °C), and by far more with bulky ligands, so it's shifted to match a like calculated state where there is one. Every site is taken to cover 0.2 nm², to match the calculated one, to ignore its neighbours and to trap each molecule that strikes it while it's empty. Desorption follows from that by detailed balance. “At once” marks a constant over kT/h, about 10¹³ s⁻¹, where this theory fails and no spread is given. A reaction's rate is how fast an unreacted site is converted for good, if that were its only reaction. A product can fall back until its by-product leaves, or until a further step uses it up, which is assumed to take a second. Only the time that a site spends unreacted is counted, so a rate can exceed that step's. A layer's group that leaves as a molecule counts as lost only once it's in the gas. An H atom that splits off an arriving molecule on a metal is assumed not to return. The rate includes the wait for a molecule, so it can't exceed the collisions, and methods that all reach that limit may still differ on the barrier. Tunnelling, other conformers and a weakly bound molecule's free gliding are left out, so the spread isn't the whole error. These are single steps on an ideal face, and not rates of growth.", "celsius": [250, 400, 550], "pressures_Pa": {"precursor": 10, "inhibitor": 100}}, "surfaces": {"TiN(100)": {"is": "bare TiN(100)", "work_function_eV": {"r²SCAN+rVV10": 2.79}}, "SiO₂": {"is": "amorphous SiO₂ with 4.1 OH per nm²", "note": "This is one patch of 1.5 nm² of one glass, whose sites differ from each other and from other patches'. It has strained small rings, and hollows about 5 Å deep.", "slab's_band_edges_from_the_vacuum_eV": {"r²SCAN+rVV10": {"highest_filled": -8.15, "lowest_empty": -1.93}, "HSE06-D3(BJ)": {"highest_filled": -9.09, "lowest_empty": -1.75}}}}, "precursor_on_the_clean_surfaces": {"TiN(100)": {"cell": "1.16 nm², 104 atoms before the gas, 3×3 k-points and 510 eV", "whole_molecule": {"held_by": "1 bond between its Ti and the face's N and 4 bonds between its I and the face's Ti", "shortest_distances_Å": {"its Ti to the face's N": 1.98, "its I to the face's Ti": 2.88}, "its_most_stretched_bond": "Ti–I, by 10%", "bader_charge_of_the_bound_molecule_e": -0.89, "binding_energy_eV": {"r²SCAN+rVV10": -4.49, "rev-vdW-DF2": -3.84, "optB88-vdW": -4.01, "spread": "0.65 eV (14%)"}, "vibrations": "calculated", "desorption": {"log10_prefactor_per_second_at_400_C": 18.1, "log10_rate_constant_per_second": {"r²SCAN+rVV10": [-23.8, -14.4, -8.5], "rev-vdW-DF2": [-17.6, -9.6, -4.5], "optB88-vdW": [-19.1, -10.8, -5.6], "spread": [6.2, 4.0]}}}, "fastest_reaction_by_r²SCAN+rVV10_at_400_C": {"equation": "TiI₄ → TiI₃* + I*", "doubts": ["Some of these results are doubtful; see the notes after them."], "sort": "scission of its Ti–I bond", "lengths_at_its_top_Å": {"Ti–I, parting": 4.3}, "bader_charge_of_the_gas's_atoms_at_its_end_e": -0.94, "reaction_energy_eV": {"r²SCAN+rVV10": -3.81, "rev-vdW-DF2": -3.14, "optB88-vdW": -3.34, "spread": "0.67 eV (18%)"}, "vibrations": "calculated", "log10_prefactor_per_second_at_400_C": 13.1, "notes_on_the_results": {"doubts": ["By r²SCAN+rVV10 at 400 °C its product mostly falls back, so its rate rests on the assumed further step, and would be higher if that is quicker."]}}}, "SiO₂": {"cell": "1.45 nm², 101 atoms before the gas, 1×1 k-points and 540 eV", "whole_molecule": {"held_by": "2 bonds between its Ti and the face's O and 1 hydrogen bond between its I and the face's H", "shortest_distances_Å": {"its Ti to the face's O": 2.2, "its I to the face's H": 2.68}, "its_most_stretched_bond": "Ti–I, by 7%", "bader_charge_of_the_bound_molecule_e": -0.02, "binding_energy_eV": {"r²SCAN+rVV10": -0.78, "rev-vdW-DF2": -0.57, "optB88-vdW": -0.82, "HSE06-D3(BJ)": -1.07, "ωB97M-V": -0.9, "spread": "0.50 eV (64%)"}, "vibrations": "calculated", "desorption": {"log10_prefactor_per_second_at_400_C": 18.0, "log10_rate_constant_per_second": {"r²SCAN+rVV10": [11.6, 13.0, "at once"], "rev-vdW-DF2": ["at once", "at once", "at once"], "optB88-vdW": [11.1, 12.7, "at once"], "HSE06-D3(BJ)": [8.8, 10.9, 12.1], "ωB97M-V": [10.4, 12.1, 13.2]}}}, "fastest_reaction_by_r²SCAN+rVV10_at_400_C": {"equation": "O–H* + TiI₄ → O–TiI₃* + HI", "sort": "exchange of its I with the face's O–H", "lengths_at_its_top_Å": {"O–H, parting": 1.11, "H–I, forming": 2.01, "Ti–O, forming": 1.94}, "reaction_energy_with_the_by_product_in_the_gas_eV": {"r²SCAN+rVV10": -0.48, "rev-vdW-DF2": -0.46, "optB88-vdW": -0.64, "HSE06-D3(BJ)": -0.74, "ωB97M-V": -0.68, "spread": "0.28 eV (58%)"}, "desorption_barrier_of_the_by_product_eV": {"r²SCAN+rVV10": 0.24, "rev-vdW-DF2": 0.22, "optB88-vdW": 0.32, "HSE06-D3(BJ)": 0.34, "ωB97M-V": 0.26, "spread": "0.12 eV (50%)"}, "vibrations": "calculated", "log10_prefactor_per_second_at_400_C": 12.3, "notes_on_the_results": {"doubts": ["A path with a saddle 0.10 eV lower was passed over, for its poorer product or its other stages."]}}}}, "inhibitor_on_the_clean_surfaces": {"TiN(100)": {"cell": "1.16 nm², 104 atoms before the gas, 3×3 k-points and 510 eV", "whole_molecule": {"held_by": "1 bond between its S and the face's Ti", "shortest_distances_Å": {"its S to the face's Ti": 2.68}, "bader_charge_of_the_bound_molecule_e": -0.04, "binding_energy_eV": {"r²SCAN+rVV10": -1.06, "rev-vdW-DF2": -0.93, "optB88-vdW": -1.07, "spread": "0.14 eV (13%)"}, "vibrations": "calculated", "desorption": {"log10_prefactor_per_second_at_400_C": 17.3, "log10_rate_constant_per_second": {"r²SCAN+rVV10": [8.3, 10.3, 11.6], "rev-vdW-DF2": [9.6, 11.3, 12.4], "optB88-vdW": [8.2, 10.3, 11.5], "spread": [1.4, 1.0, 0.9]}}}, "fastest_reaction_by_r²SCAN+rVV10_at_400_C": {"equation": "BuSH → SBu* + H*, by S–H scission, with the H going to the face's N", "doubts": ["Some of these results are doubtful; see the notes after them."], "sort": "scission of its S–H bond at the face's N", "lengths_at_its_top_Å": {"S–H, parting": 1.55, "H–N, forming": 1.45}, "bader_charge_of_the_gas's_atoms_at_its_end_e": -0.27, "vibrations": "calculated and estimated", "log10_prefactor_per_second_at_400_C": 13.5, "notes_on_the_results": {"doubts": ["By r²SCAN+rVV10 at 400 °C its H could return within a second, so its rate holds only if that H is carried off."]}}, "other_reactions": [{"equation": "BuSH → SBu* + H*, by S–H scission, on the face's metal atoms"}, {"equation": "BuSH → SH* + C₄H₉*", "notes_on_the_results": {"doubts": ["At 400 °C its product mostly falls back."]}}]}, "SiO₂": {"cell": "1.45 nm², 101 atoms before the gas, 1×1 k-points and 540 eV", "whole_molecule": {"held_by": "2 hydrogen bonds between its S and the face's H", "shortest_distances_Å": {"its S to the face's H": 2.17}, "bader_charge_of_the_bound_molecule_e": 0.09, "binding_energy_eV": {"r²SCAN+rVV10": -0.94, "rev-vdW-DF2": -0.9, "optB88-vdW": -1.14, "HSE06-D3(BJ)": -1.03, "ωB97M-V": -0.94, "spread": "0.24 eV (26%)"}, "vibrations": "calculated", "desorption": {"log10_prefactor_per_second_at_400_C": 17.2, "log10_rate_constant_per_second": {"r²SCAN+rVV10": [9.5, 11.2, 12.3], "rev-vdW-DF2": [9.9, 11.6, 12.6], "optB88-vdW": [7.5, 9.7, 11.1], "HSE06-D3(BJ)": [8.6, 10.6, 11.8], "ωB97M-V": [9.5, 11.3, 12.3], "spread": [2.4, 1.9, 1.5]}}}, "fastest_reaction_by_r²SCAN+rVV10_at_400_C": {"equation": "OH* + BuSH → SBu* + H₂O", "sort": "condensation of its S–H with the face's O–H group", "lengths_at_its_top_Å": {"S–H, parting": 1.68, "Si–O, parting": 1.74, "H–O, forming": 1.16, "Si–S, forming": 2.47}, "desorption_barrier_of_the_by_product_eV": {"r²SCAN+rVV10": 0.2, "rev-vdW-DF2": 0.06, "optB88-vdW": 0.13, "HSE06-D3(BJ)": 0.06, "ωB97M-V": 0.17, "spread": "0.14 eV (70%)"}, "vibrations": "calculated", "log10_prefactor_per_second_at_400_C": 11.9}, "other_reactions": [{"equation": "BuSH → SBu* + H*, by S–H scission, opening one of the face's Si–O bonds", "notes_on_the_results": {"doubts": ["At 400 °C its product mostly falls back.", "A path with a saddle 0.12 eV lower was passed over, for its poorer product or its other stages."]}}]}}, "inhibitor_layers": {"TiN(100)": {"form": "a layer of C₄H₉S from BuSH, held by S–Ti bonds (BuSH → C₄H₉S* + ½ H₂)", "doubts": ["Some of these results are doubtful; see the notes after them."], "molecules_in_the_cell": 10, "molecules_per_nm2": 5.6, "height_Å": 7.6, "bonds_to_the_face": {"S–Ti": {"for_each_molecule": 1.8, "mean_Å": 2.59}}, "share_of_the_face_hidden_from_above": 1.0, "widest_opening_from_above_Å": 0.1, "widest_opening_with_one_missing_Å": 0.3, "energy_of_adding_the_first_eV": {"r²SCAN+rVV10": -1.57, "rev-vdW-DF2": -1.33, "optB88-vdW": -1.49, "spread": "0.24 eV (15%)"}, "loss_by_heat": {"equation": "C₄H₉S* → C₄H₉* + S*", "doubts": ["Like thiolates on this face pass their alkyl to a neighbour's S, over far lower tops. No such path was calculated here, so the layer may go sooner than this.", "Some of these results are doubtful; see the notes after them."], "reaction_energy_eV": {"r²SCAN+rVV10": 2.25, "rev-vdW-DF2": 2.47, "optB88-vdW": 2.38, "spread": "0.22 eV (10%)"}, "vibrations": "calculated and estimated", "notes_on_the_results": {"doubts": ["By r²SCAN+rVV10 at 400 °C its product mostly falls back, so its rate of crossing is an upper limit on its decomposing by this path.", "A stretch of its way has no located saddle, and a higher one may lie there.", "In C₄H₉S* → C₄H₉* + S* nothing was followed to the gas. Its products lie where the path ended, which may be far above their lowest places. So the molecule may decompose nearly as fast as it crosses that top.", "The layer is crowded, in that its weakest molecule gains up to 0.6 eV less than a lone one in r²SCAN+rVV10. Any one molecule's loss can relieve that, so a fast loss may only thin the layer."]}}, "notes_on_the_results": {"doubts": ["The program warned of the cell with 8 molecules (density in vacuum).", "The program warned of the cell with 10 molecules (density in vacuum).", "The program warned of the cell with 11 molecules (density in vacuum)."]}}, "SiO₂": {"form": "a layer of C₄H₉S from BuSH, held by S–Si bonds, in place of some of the face's OH (BuSH + OH* → C₄H₉S* + H₂O)", "molecules_in_the_cell": 5, "molecules_per_nm2": 3.4, "height_Å": 3.5, "bonds_to_the_face": {"S–Si": {"for_each_molecule": 1.0, "mean_Å": 2.11}}, "share_of_the_face_hidden_from_above": 0.94, "widest_opening_from_above_Å": 1.6, "widest_opening_with_one_missing_Å": 2.4, "face's_protons_left_in_the_cell": {"O–H": 1}, "energy_of_adding_the_first_eV": {"r²SCAN+rVV10": 0.24, "rev-vdW-DF2": 0.19, "optB88-vdW": 0.06, "HSE06-D3(BJ)": 0.06, "ωB97M-V": 0.2, "spread": "0.18 eV (75%)"}, "notes_on_the_results": {"doubts": ["By r²SCAN+rVV10 this form wouldn't be taken up in 100 s at 100 Pa and then stay for a second, between 100 and 300 °C, so the layer may not form.", "At 200 °C, with the inhibitor at 100 Pa and what it gives off at 0.1 Pa, this layer's free energy is about 1.7 eV a cell above that of the clean face, by r²SCAN+rVV10 and a lone molecule's thermal terms. So it would fill only with more of the inhibitor, or less of that gas."]}}}, "precursor_on_a_full_layer": {"TiN(100)": {"cell": "1.78 nm², with 300 atoms in the slab and its layer, 2×2 k-points and a cutoff of 510 eV", "whole_molecule": {"held_by": "no bond or hydrogen bond, going by distances", "shortest_distances_Å": {"its I to an inhibitor's H": 3.18}, "height_of_its_Ti_above_the_undisturbed_layer's_highest_heavy_atom_Å": 4.0, "bader_charge_of_the_bound_molecule_e": -0.16, "binding_energy_eV": {"r²SCAN+rVV10": -0.46, "rev-vdW-DF2": -0.4, "optB88-vdW": -0.58, "spread": "0.18 eV (39%)"}, "vibrations": "estimated", "desorption": {"log10_rate_constant_per_second": {"r²SCAN+rVV10": ["at once", "at once", "at once"], "rev-vdW-DF2": ["at once", "at once", "at once"], "optB88-vdW": ["at once", "at once", "at once"]}}}, "notes_on_the_results": {"doubts": ["The search met a form of the layer that lies 0.61 eV below the one that it was given, and its energies count from that."]}}, "SiO₂": "It wasn't calculated, since this layer isn't shown to stay at any of these temperatures, by any of the methods."}, "precursor_on_a_layer_with_one_molecule_missing": {"TiN(100)": {"cell": "1.78 nm², with 286 atoms in the slab and its layer, 2×2 k-points and a cutoff of 510 eV", "whole_molecule": {"held_by": "no bond or hydrogen bond, going by distances", "shortest_distances_Å": {"its I to an inhibitor's H": 3.13}, "height_of_its_Ti_above_the_undisturbed_layer's_highest_heavy_atom_Å": 2.9, "bader_charge_of_the_bound_molecule_e": -0.17, "binding_energy_eV": {"r²SCAN+rVV10": -0.6, "rev-vdW-DF2": -0.5, "optB88-vdW": -0.73, "spread": "0.23 eV (38%)"}, "vibrations": "estimated", "desorption": {"log10_rate_constant_per_second": {"r²SCAN+rVV10": [13.0, "at once", "at once"], "rev-vdW-DF2": ["at once", "at once", "at once"], "optB88-vdW": [11.7, 13.0, "at once"]}}}, "fastest_reaction_by_r²SCAN+rVV10_at_400_C": {"equation": "TiI₄ → TiI₃* + I*", "doubts": ["Some of these results are doubtful; see the notes after them."], "sort": "scission of its Ti–I bond", "lengths_at_its_top_Å": {"Ti–I, parting": 3.73}, "vibrations": "from the clean face and estimated", "log10_prefactor_per_second_at_400_C": 12.3, "notes_on_the_results": {"doubts": ["By r²SCAN+rVV10 at 400 °C its product mostly falls back, so its rate rests on the assumed further step, and would be higher if that is quicker.", "The search met a form of the layer that lies 0.19 eV below the one that it was given, and its energies count from that.", "The search moved inhibitors by up to 2.1 Å across the face, and the energies include that. No barrier to those moves was calculated, so the layer may block more than this shows."]}}, "notes_on_the_results": {"doubts": ["The search met a form of the layer that lies 0.19 eV below the one that it was given, and its energies count from that."]}}, "SiO₂": "It wasn't calculated, since this layer isn't shown to stay at any of these temperatures, by any of the methods."}, "comparison": {"about": "These are calculated steps on ideal slabs, and no forecast of whether or where a film grows, even where the methods agree. A rule that we built on such steps called 22 of 50 published cases of selective deposition rightly (44%), where always saying “no selectivity” gets 25. What follows comes from the same states as the rates above. The precursor's uptake is how often an empty site gains it for at least a second. Where the bound molecule stays that long, every collision is assumed to count, less any that a calculated saddle before that state turns back. Otherwise it's the collisions times the chance of its likeliest reaction that leaves its central atom there. It has a range where a product can fall back or carry that atom off, or where the whole molecule, if it ignored its neighbours, would fill most sites but leaves within a second, as the further step that uses that state up takes a second or no time. Where r²SCAN+rVV10 has a by-product leave within that second, its calculated exit is the further step, and gives no range. By our own criterion the inhibitor stays where a lone molecule takes the layer's form within 100 s at 100 Pa, and then can't return to the gas within a second. A form that loses an H to a metal, or an acidic one to a bare metallic nitride's N or a metal's adsorbed O (whose hop to the metal is assumed), stays instead unless it's over 0.2 eV uphill in free energy, with that H adsorbed or gone as H₂ at 0.1 Pa, and always where we lack the H's energy. The layer is then taken to be complete, unless heat removes one of its molecules, or takes one over the top of a scission on a metal (other than a β hydrogen's), within a second, which may only thin it, and the precursor then has no rate. Nor has it where a form that wouldn't last crosses such a top, or loses one of two fragments other than H, sooner than it returns to the gas. Otherwise, where no form stays the surface is taken to be clean, though a few molecules may still break there, and where only another form does, whose layer wasn't calculated, the precursor has no rate. A layer is full by our own cut-off on what a further molecule gains, and a missing molecule's site is as it was before the inhibitor came. Further bonds, cross-links and reactions of a molecule's leftover ligands are left out, and only a few sorts of loss were searched. A form that has given off a by-product is assumed not to return, though on a hydroxylated oxide it might, by taking a neighbouring OH's proton.", "the_inhibitor's_fate": {"TiN(100)": {"note": "These leave out a possible way of decomposing, which wasn't searched.", "r²SCAN+rVV10": ["stays", "stays", "stays unless it decomposes"], "rev-vdW-DF2": ["stays", "stays", "stays unless it decomposes"], "optB88-vdW": ["stays", "stays", "stays unless it decomposes"]}, "SiO₂": {"r²SCAN+rVV10": ["reacts too slowly to stay", "reacts too slowly to stay", "reacts too slowly to stay"], "rev-vdW-DF2": ["reacts too slowly to stay", "reacts too slowly to stay", "reacts too slowly to stay"], "optB88-vdW": ["reacts too slowly to stay", "reacts too slowly to stay", "reacts too slowly to stay"], "HSE06-D3(BJ)": ["reacts too slowly to stay", "reacts too slowly to stay", "reacts too slowly to stay"], "ωB97M-V": ["reacts too slowly to stay", "reacts too slowly to stay", "reacts too slowly to stay"]}}, "log10_of_the_precursor's_uptake_on_TiN(100)_over_that_on_SiO₂": {"without the inhibitor": {"r²SCAN+rVV10": [2.6, 3.3, 3.7], "rev-vdW-DF2": [3.2, 3.8, 4.1], "optB88-vdW": [1.1, 2.1, 2.7], "spread": [2.1, 1.7, 1.4]}}, "at_400_C": {"the inhibitor": "By r²SCAN+rVV10, on TiN(100) the inhibitor stays, and on SiO₂ it reacts too slowly to stay. On TiN(100) the layer's form lasts only if the H that it loses is carried off. On TiN(100) the layer may decompose far sooner than calculated, by a scission that wasn't searched. On TiN(100) no rate is given for the layer's loss by NH₃. The film's own surface is like TiN(100), so in this model further doses of the inhibitor would fare on the film as they do there.", "without the inhibitor": "By r²SCAN+rVV10, on TiN(100) the precursor binds by 4.5 eV and stays, and is assumed to be taken up at every collision, which is an upper limit, as any barrier on its way in is left out. On SiO₂ the precursor is taken up by reacting (O–H* + TiI₄ → O–TiI₃* + HI), at about 10^1 s⁻¹. On SiO₂ that reaction may have an easier way than the one that is given, so the rate may be too low. Its calculated uptake is at least tenfold faster on TiN(100) by all 3 methods. It's over 1 s⁻¹ on both by all 3 methods."}}, "run_times": {"about": "Measured hours of all the calculations that this pair draws on, most of which other records share. A card is a GPU.", "programs": ["dft", "dft", "PET-MAD-S 1.6.0", "simple-dftd3 1.7"], "r²SCAN+rVV10": {"core_hours": 1804.27}, "rev-vdW-DF2": {"core_hours": 178.1}, "optB88-vdW": {"core_hours": 210.04}, "HSE06-D3(BJ)": {"core_hours": 16.46, "card_hours": 0.09}, "ωB97M-V": {"core_hours": 15.28, "card_hours": 0.16}, "searches, and other runs": {"core_hours": 881.28, "card_hours": 0.21}}}